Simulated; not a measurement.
{"formula": "Ba3SrS4", "space_group": "Cmmm", "property": "refractive index and optical absorption", "method": {"name": "r²SCAN+rVV10 by independent particles, moved to HSE06's gap, without excitons, local fields, phonons or spin–orbit coupling", "program": "dft", "known_error": "In our tests on 54 crystals with direct gaps over 1.2 eV, it missed the refractive index measured below the gap by 3% on average, while Abbe numbers were about a quarter too high, and absorption near the edge was often only half the measured."}, "notes": ["The onsets share the error of HSE06's gap. In our tests on 150 semiconductors to which it gave 1 to 4 eV, HSE06 missed the measured gap by 0.3 eV on average, and was up to about 1 eV too narrow in ionic ones.", "The remaining notes are on the crystal's structure and ground state.", "The gap in r²SCAN+rVV10 is typically 20 to 30% too narrow, by our tests."], "values": {"refractive_index_at_long_wavelengths": 2.1, "electronic_permittivity": 4.4, "refractive_index_at_589_nm": 2.19, "birefringence_at_long_wavelengths": 0.001, "birefringence_at_589_nm": 0.002, "abbe_number": 15, "onset_of_direct_absorption_at_1_per_μm_eV": 3.26, "onset_above_band_gap_eV": 0.13, "onset_of_direct_absorption_at_10_per_μm_eV": 3.63, "direct_absorption_at_589_nm_per_μm": 0, "efficiency_of_an_ideal_solar_cell_0.5_μm_thick_by_direct_absorption_percent": 2.5}, "structure": {"cell": {"a": 8.916, "b": 12.602, "c": 4.456}, "sites": [["Ba", "2a", 0, 0, 0], ["Ba", "4f", 0.25, 0.25, 0.5], ["Sr", "2b", 0.5, 0, 0], ["S", "4h", 0.2591, 0, 0.5], ["S", "4i", 0, 0.255, 0]], "relaxed_in": "r²SCAN+rVV10", "starting_structure": "a calculated one from the Alexandria database"}, "ground_state": {"method": "r²SCAN+rVV10", "program": "dft", "energy_above_hull_meV_per_atom": 15, "magnetic_order": "none"}, "notes_on_the_results": {"notes": ["Every transition is moved up by 0.62 eV, which makes the least direct gap 3.15 eV, as in HSE06. That is also its band gap, to within 0.02 eV.", "The transition across r²SCAN+rVV10's least direct gap, at Γ, is weak: its Kane energy 2|p|²/m is 0.25 eV, as a mean over polarisations (0.31 along a, 0.00 along b and 0.44 along c). That is summed over the 3 transitions within about 0.03 eV of the lowest. The first transition at that point whose mean Kane energy is 1 eV or more lies 0.24 eV higher.", "The polarisations' onsets lie close together: their spread, from where one reaches 1 per μm to where all do, is 0.04 eV.", "Up to 10 eV, the mean ε₂, smoothed, has a peak of 6.8 at 7.1 eV.", "Sunlight (AM1.5G) offers 1.2 mA/cm² above the band gap of 3.13 eV, of which a film 500 nm thick on a mirror, with no reflection at its front, absorbs 1.0. With only the radiative loss of a perfect absorber with that gap, a film's efficiency would be 2.5%."]}, "run_times": {"this_property": ["HSE06 single point with band energies (8 atoms, 45 k-points, bands at 5 k-points): 17 s on 16 vCPUs (AMD EPYC).", "r²SCAN+rVV10 single point with independent-particle optics, 2 runs (8 atoms, 80 k-points): 17 s (1 k-point for the optics, 39 empty bands) and 4.1 min (64 empty bands) on 4 vCPUs (AMD EPYC).", "Together these used 22 vCPU-minutes."]}}